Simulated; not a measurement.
{"property": "core-level binding energies and their shifts (XPS)", "surface": "β-Si₃N₄(0001) with 6.0 NH₂ and 6.0 NH per nm²", "species": "What this step leaves on the surface.", "step": "First ligand exchange, on β-Si₃N₄(0001) with 6.0 NH₂ and 6.0 NH per nm²: SiH₂(NHtBu)₂ binds at N–H and loses NHtBu as tBuNH₂", "equation": "N–H* + SiH₂(NHtBu)₂ → N–SiH₂(NHtBu)* + tBuNH₂", "notation": "A star marks what is bound to the surface. NHtBu is tert-butylamido.", "molecules": ["SiH₂(NHtBu)₂, bis(tert-butylamino)silane (BTBAS)", "tBuNH₂, tert-butylamine"], "structure_from": "r²SCAN+rVV10 in our DFT code relaxed it, after a search with a learned potential. In that functional the step's energy is -0.44 eV, where a negative one is downhill. That doesn't show that the step occurs, and the product may have lower forms.", "series": ["Core levels after a step on several surfaces: SiH₂(NHtBu)₂ binds at X–H and loses NHtBu as tBuNH₂, changing the surface", "Core levels after a step on β-Si₃N₄(0001) with 6.0 NH₂ and 6.0 NH per nm²: SiH₂L₂ binds at N–H and loses L as HL, changing the ligand L", "Core levels after a step on β-Si₃N₄(0001) with 6.0 NH₂ and 6.0 NH per nm²: SiH₂(NHtBu)₂ binds at N–H and loses L as HL, changing which ligand L reacts", "Core levels after a step on β-Si₃N₄(0001) with 6.0 NH₂ and 6.0 NH per nm²: SiH₂(NHtBu)₂ loses one NHtBu after another, the first as it arrives from the gas, changing the number of ligands already lost"], "slab": "The slab was cut from the bulk crystal, with five atomic planes. Its lowest layers are held at the bulk's places, and their cut bonds are capped with H. Its top was annealed with the learned potential PET-MAD-S 1.6, and r²SCAN+rVV10 then chose among several forms. Here its cell has 46 Si, 70 N, 56 H and 4 C in all, on 1.50 nm², which makes 0.67 of the added species per nm². The crystal's own narrow channels run straight through the slab, to its held back.", "definition": "A binding energy is the energy that takes one electron out of that atom's core shell, with the other electrons relaxed and the nuclei held, as in the main line of an X-ray photoelectron spectrum (XPS). It counts from the clean face's vacuum level, with the substrate's own lines held where they are on the clean face, as spectra are aligned in practice. A measured spectrum counts from the sample's Fermi level, and so lies several eV lower, so it's the distances between the lines here, the substrate's included, that compare with one. A shift is this line less the other, so that a positive one is a higher binding energy. Its initial-state part is the change in the depth of the shell's Kohn–Sham level without a hole, and its final-state part is the rest, which is negative where the hole is better screened. Satellites, multiplets and vibrations are left out.", "method": "Plane-wave PAW DFT in VASP 6.6.1, in r²SCAN, HSE06 and PBEsol, all on that one structure, with a cutoff of 450 eV, real-space projectors, Gaussian smearing of 0.05 eV, the Γ point, and the Coulomb kernel cut off across the vacuum. The PAW files are Si_GW, N_GW, H and C. Each energy is the difference of two self-consistent total energies, with and without the hole (ΔSCF). The hole is spherical and has no spin, and the rest of the core is frozen. The runs have no spin. The electron leaves the slab. Our own classical correction turns the thin slab, with a hole in every cell, into a thick solid with one hole. It treats the hole as a charge in a layered dielectric (after Komsa and Pasquarello, Phys. Rev. Lett. 110, 095505, 2013), whose permittivity is the slab's own answer to a field in r²SCAN. With a hole the bands' fillings are held, with few or no empty bands, so VASP's warnings of too few bands and of their order are expected. The energy is minimised until a step gains under 3 meV, or for at most 16 steps (twice, if those still gain over 30), in PBEsol from the ground state's orbitals, and then in each other functional from the last one's. That aims at the state which grows out of the ground state, though where the hole pulls an empty level down, electrons can drift into it. Charges are Bader's, from critic2, and count the hole's own. They're only a rough guide to a shift, since a hole makes its atom's basin swell, and the border between two atoms of one element moves easily. So a species' gain of Bader electrons overstates what the hole draws from the slab, most of all where its atom is bonded to the surface. A bond here is a distance within about 0.4 Å of the sum of two covalent radii. For H that is 0.3 Å, so a line's fragment may be named without an H that bridges to the surface.", "scale": "The calculation gives only differences, so each functional is made to match one measured line of each element, which no shift depends on: Si 2p3/2 at 107.1 eV in SiH4 gas (our estimate from the 107.3 eV that Ozaki et al., 2016 give for Si 2p, which we take for the doublet's centre); N 1s at 405.52 eV in NH3 gas (as given by Jana and Herbert, 2023); C 1s at 290.84 eV in CH4 gas (as given by Wang and Chong, 2025).", "known_errors": "Our lab check was on OH, water and small molecules on oxides, half of them on TiO₂. r²SCAN missed 14 measured shifts between two lines of one element in one sample by 0.30 eV on average, or 11% of their mean size (HSE06 by 0.31 eV and PBEsol by 0.29 eV), and by 1.1 at most, and had the right sign in 14 of the 14 of 0.2 eV or more. It missed 4 distances between lines of unlike elements by 0.34 eV on average, or 0.16% (HSE06 by 0.26 eV and PBEsol by 0.53 eV), and by 0.5 at most. That met our own marks. It had no case like this one, with such a species on this sort of substrate, so these values' errors may be larger. On the molecules by which we chose the PAW files, r²SCAN's shifts differed on average from those of all-electron PySCF, whose whole core relaxes, by 0.18 eV for Si (7%; 6 molecules; 0.11 eV in the final-state part alone), 0.04 eV for N (1%; 8 molecules; 0.02 eV in the final-state part alone) and 0.05 eV for C (1%; 10 molecules; 0.03 eV in the final-state part alone). In tests on a few insulators and semiconductors, a line moved by 0.03 eV on average and 0.16 at most with the holes twice as far apart, at the same coverage (21 holes, in PBEsol); by 0.03 eV on average and 0.10 at most with a thicker slab (9 holes, in PBEsol); by 0.01 eV on average and 0.08 at most with a finer k-mesh (15 holes, in PBEsol); by 0.03 eV on average and 0.13 at most with a cutoff of 600 eV and exact projectors (9 holes, in r²SCAN). Between our thin slabs of one compound, the distance of the substrate's own lines from each other varies by up to about 0.4 eV (0.7 in SrTiO₃). No shift of a surface species from a free molecule was checked against measurements, and such a one also has the error of the face's vacuum level. The lines are for this coverage, and include the field of the species in the other cells. In three PBEsol tests outside metals, a quarter of the coverage moved a line by 0.14 to 0.37 eV, or 14 to 27% of the species' change to the vacuum level. A line also depends on its structure: bonds 0.02 Å shorter moved one molecule's Hf 4f by 0.22 eV.", "substrate": {"about": "Its own lines are of a hole on one atom near the clean slab's middle, which is only 4 Å under its outermost atoms, moved by their initial-state shifts to the mean of that element's atoms there.", "binding_energy_eV": {"Si 2p3/2": {"r²SCAN": 104.67, "HSE06": 104.68, "PBEsol": 104.55}, "N 1s": {"r²SCAN": 400.42, "HSE06": 400.44, "PBEsol": 400.55}}, "standard_deviation_of_those_atoms'_levels_in_r²SCAN_eV": {"Si": 0.05, "N": 0.1}, "electronic_permittivity_in_the_slab's_middle_in_r²SCAN": 4.1, "change_of_the_vacuum_level_from_the_clean_face's_in_r²SCAN_eV": 0.13}, "lines": [{"line": "Si 2p3/2", "atom": "Si1", "which_is": "Si in C4H12NSi, bonded to 2 H and N, and to N of the surface", "atoms_like_it_with_itself": 1, "bond_lengths_ang": {"H": [1.49, 1.5], "N": [1.73], "surface N": [1.7]}, "height_over_the_clean_face's_outermost_heavy_atom_ang": 1.6, "binding_energy_eV": {"r²SCAN": 105.12, "HSE06": 105.15, "PBEsol": 105.03}, "shifts": [{"from": "the substrate's own line", "eV": {"r²SCAN": 0.45, "HSE06": 0.47, "PBEsol": 0.48}, "initial-state_part_in_r²SCAN_eV": -0.03, "final-state_part_in_r²SCAN_eV": 0.48}, {"from": "free SiH2(NHtBu)2's Si bonded to 2 H and 2 N", "eV": {"r²SCAN": -1.15, "HSE06": -1.16, "PBEsol": -1.18}, "initial-state_part_in_r²SCAN_eV": -0.19, "final-state_part_in_r²SCAN_eV": -0.96}], "in_r²SCAN": {"bader_charge_without_and_with_the_hole_e": [2.87, 2.46], "species'_gain_of_bader_electrons_with_the_hole": 0.33, "correction_for_the_hole's_images_already_included_eV": 2.39}}, {"line": "N 1s", "atom": "N2", "which_is": "N in C4H12NSi, bonded to H, C and Si", "atoms_like_it_with_itself": 1, "bond_lengths_ang": {"H": [1.01], "C": [1.47], "Si": [1.73]}, "hydrogen_bonds": ["accepted from N, 2.29 Å from the H"], "height_over_the_clean_face's_outermost_heavy_atom_ang": 2.1, "binding_energy_eV": {"r²SCAN": 402.43, "HSE06": 402.43, "PBEsol": 402.49}, "shifts": [{"from": "the substrate's own line", "eV": {"r²SCAN": 2.01, "HSE06": 1.99, "PBEsol": 1.94}, "initial-state_part_in_r²SCAN_eV": 1.24, "final-state_part_in_r²SCAN_eV": 0.77}, {"from": "free SiH2(NHtBu)2's N bonded to H, C and Si", "eV": {"r²SCAN": -1.13, "HSE06": -1.13, "PBEsol": -1.17}, "initial-state_part_in_r²SCAN_eV": -0.2, "final-state_part_in_r²SCAN_eV": -0.93}], "in_r²SCAN": {"bader_charge_without_and_with_the_hole_e": [-1.57, -1.35], "species'_gain_of_bader_electrons_with_the_hole": 0.12, "correction_for_the_hole's_images_already_included_eV": 2.48}}, {"line": "C 1s", "atom": "C3", "which_is": "C in C4H12NSi, bonded to N and 3 C", "atoms_like_it_with_itself": 1, "bond_lengths_ang": {"N": [1.47], "C": [1.53, 1.53, 1.53]}, "height_over_the_clean_face's_outermost_heavy_atom_ang": 3.5, "binding_energy_eV": {"r²SCAN": 290.51, "HSE06": 290.57, "PBEsol": 290.59}, "shifts": [{"from": "free SiH2(NHtBu)2's C bonded to N and 3 C", "eV": {"r²SCAN": -0.89, "HSE06": -0.9, "PBEsol": -0.92}, "initial-state_part_in_r²SCAN_eV": -0.18, "final-state_part_in_r²SCAN_eV": -0.71}], "in_r²SCAN": {"bader_charge_without_and_with_the_hole_e": [0.42, -0.71], "species'_gain_of_bader_electrons_with_the_hole": 0.1, "correction_for_the_hole's_images_already_included_eV": 2.64}}, {"line": "C 1s", "atom": "C4", "which_is": "C in C4H12NSi, bonded to 3 H and C", "atoms_like_it_with_itself": 3, "bond_lengths_ang": {"H": [1.09, 1.09, 1.09], "C": [1.53]}, "height_over_the_clean_face's_outermost_heavy_atom_ang": 4.2, "binding_energy_eV": {"r²SCAN": 289.31, "HSE06": 289.32, "PBEsol": 289.31}, "shifts": [{"from": "free SiH2(NHtBu)2's C bonded to 3 H and C", "eV": {"r²SCAN": -0.85, "HSE06": -0.85, "PBEsol": -0.87}, "initial-state_part_in_r²SCAN_eV": -0.2, "final-state_part_in_r²SCAN_eV": -0.65}], "in_r²SCAN": {"bader_charge_without_and_with_the_hole_e": [0.0, -1.1], "species'_gain_of_bader_electrons_with_the_hole": 0.07, "range_of_the_like_atoms'_initial-state_shifts_from_this_one_eV": [0.0, 0.09], "correction_for_the_hole's_images_already_included_eV": 2.7}}, {"line": "N 1s", "atom": "N5", "which_is": "surface N bonded to H and Si, and to Si of the species", "atoms_like_it_with_itself": 1, "bond_lengths_ang": {"H": [1.02], "Si": [1.73], "species Si": [1.7]}, "hydrogen_bonds": ["donated to N, 1.99 Å from the H"], "height_over_the_clean_face's_outermost_heavy_atom_ang": 0.0, "binding_energy_eV": {"r²SCAN": 401.38, "HSE06": 401.4, "PBEsol": 401.46}, "shifts": [{"from": "the substrate's own line", "eV": {"r²SCAN": 0.96, "HSE06": 0.97, "PBEsol": 0.91}, "initial-state_part_in_r²SCAN_eV": 0.51, "final-state_part_in_r²SCAN_eV": 0.45}], "in_r²SCAN": {"bader_charge_without_and_with_the_hole_e": [-2.03, -1.6], "correction_for_the_hole's_images_already_included_eV": 2.2}}], "agreement_of_the_functionals": {"shifts_whose_sign_they_agree_on": 7, "shifts_whose_sign_they_disagree_on": 0, "their_mean_span": "0.04 eV, or 4% of the shifts' mean size"}, "clean_face's_top_atoms'_binding_energies_in_r²SCAN_eV": ["N bonded to 2 H and Si, 0.0 Å deep: 402.16", "Si bonded to 4 N, 1.4 Å deep: 104.83", "N bonded to H and 2 Si, 1.5 Å deep: 400.95", "N bonded to 3 Si, 1.2 Å deep: 400.59", "Si bonded to 4 N, 2.9 Å deep: 104.71", "N bonded to 3 Si, 2.9 Å deep: 400.64"], "structure": {"about": "In Å, with z along the outward normal. The atoms with lines are numbered, and the rest of the species and the slab's nearest atoms follow.", "cell_ang": [[13.158, 0.0, 0.0], [-6.579, 11.395, 0.0], [0.0, 0.0, 24.0]], "atoms": ["Si1 0.00 0.00 0.00", "N2 -1.38 0.92 0.50", "C3 -1.73 1.31 1.87", "C4 -2.40 0.14 2.61", "N5 -0.19 -0.51 -1.61", "H 0.22 -1.23 0.83", "H 1.21 0.85 0.19", "C -0.46 1.73 2.61", "C -2.70 2.49 1.81", "H -3.31 -0.16 2.09", "H -1.73 -0.72 2.64", "H -2.66 0.42 3.63", "H 0.24 0.89 2.69", "H 0.04 2.54 2.08", "H -0.70 2.07 3.61", "H -3.58 2.24 1.21", "H -2.22 3.36 1.36", "H -3.04 2.77 2.81", "H -2.22 0.69 -0.03", "H -0.33 -1.51 -1.75", "Si -0.64 0.38 -3.03", "H 1.73 2.77 -0.77", "H -3.39 -0.57 -1.53", "H -1.62 2.79 -0.80", "H 2.02 -0.02 -2.40", "H -2.67 1.29 -2.45", "N 0.02 1.96 -2.86", "N -2.34 0.59 -3.11", "H 0.81 -3.03 -2.46", "N 0.02 -2.93 -3.10", "H -2.67 3.98 -1.40", "N -0.23 -0.47 -4.48", "N -2.02 3.24 -1.61", "N 2.16 3.10 -1.62", "N -4.39 -0.72 -1.61", "N 2.39 0.62 -3.11", "H -4.77 -1.11 -0.76", "H 3.91 0.22 -1.46", "Si 0.50 -2.04 -4.49", "Si 1.72 2.19 -3.02", "H 3.14 3.30 -1.48"]}, "run_times": ["the ground state of a slab in VASP, in PBEsol and then r²SCAN and then HSE06, with its answer to a field (176 atoms): 2,492 s on 16 vCPUs (AMD EPYC).", "a core hole of a slab in VASP, in PBEsol and then r²SCAN and then HSE06, 5 runs (176 atoms): 675 to 1,164 s each on 16 vCPUs (AMD EPYC, Intel Xeon)."]}